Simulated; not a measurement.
{"formula": "TaRuRhPd", "space_group": "Pmmm", "property": "relaxed structure and formation energy", "method": {"name": "r²SCAN", "program": "dft", "known_error": "On alloys and other crystals with few anions or none in our tests, it missed measured formation enthalpies by 0.05 eV per atom and volumes by 1.5% on average. Its competing phases and elements may have used any of our builds. Put on one zero, their energies agreed within 0.13 meV per atom in nine of ten, but about one magnetic run in fifty ended in another state."}, "notes": ["A learned potential took the relaxation's first steps, and DFT finished it. No distortion of lower symmetry was looked for, except any that an order of spins or orbitals brings, so the crystal may be unstable against one.", "The values with spin–orbit coupling rest on a further run, with no atom moved. All the others leave it out.", "The hull is built from a list of measured and predicted phases of these elements, in the same method. Most of those were relaxed by a learned potential and then loosely by DFT, which in a few left the potential's cell as it was.", "In our tests the cohesive energies of 22 transition metals missed by 0.4 eV per atom on average, and a compound carries its elements' errors in proportion.", "The states at the Fermi level are averaged over about 0.1 eV.", "Our list of phases has no other structure of this formula, so none was compared."], "values": {"formation_energy_eV_per_atom": -0.416, "energy_above_hull_meV_per_atom": 50, "cohesive_energy_eV_per_atom": 6.36, "band_gap_eV": 0.0, "states_at_fermi_level_per_eV_per_atom": 0.64, "unenhanced_sommerfeld_coefficient_mJ_per_K2_per_mol_of_atoms": 1.5, "density_g_per_cm3": 13.93, "volume_Å3_per_atom": 14.64, "magnetic_order": "none", "formation_energy_with_spin_orbit_eV_per_atom": -0.417, "band_gap_with_spin_orbit_eV": 0.0, "states_at_fermi_level_with_spin_orbit_per_eV_per_atom": 0.64, "dimensions_of_bonding": 3, "is_polar": false, "nearest_neighbours_Å": {"Rh–Pd": 2.71, "Ta–Ru": 2.71}, "neighbours": {"Ta": "4 Ru at 2.71 Å, 4 Rh at 2.75 Å and 4 Pd at 2.79 Å [cuboctahedron]", "Ru": "4 Ta at 2.71 Å, 4 Pd at 2.75 Å and 4 Rh at 2.79 Å [cuboctahedron]", "Rh": "4 Pd at 2.71 Å, 4 Ta at 2.75 Å and 4 Ru at 2.79 Å [cuboctahedron]", "Pd": "4 Rh at 2.71 Å, 4 Ru at 2.75 Å and 4 Ta at 2.79 Å [cuboctahedron]"}, "shortest_distances_of_other_pairs_Å": {"Ta–Ta": 3.77, "Ru–Ru": 3.77, "Rh–Rh": 3.77, "Pd–Pd": 3.77}, "lowest_mixture_of_other_formulas": [{"formula": "TaPd3", "space_group": "I4/mmm", "share_of_atoms": 0.333, "formation_energy_eV_per_atom": -0.481, "structure_is_from": "the Materials Project"}, {"formula": "TaRh3", "space_group": "Pm-3m", "share_of_atoms": 0.333, "formation_energy_eV_per_atom": -0.649, "structure_is_from": "the Materials Project"}, {"formula": "Ta3Ru5", "space_group": "Pbam", "share_of_atoms": 0.222, "formation_energy_eV_per_atom": -0.401, "structure_is_by_analogy": true}, {"formula": "Ru", "share_of_atoms": 0.111}], "energy_above_that_mixture_meV_per_atom": 50}, "structure": {"cell": {"a": 3.771, "b": 3.893, "c": 3.99}, "sites": [["Ta", "1a", 0, 0, 0], ["Ru", "1f", 0.5, 0.5, 0], ["Rh", "1d", 0.5, 0, 0.5], ["Pd", "1g", 0, 0.5, 0.5]], "relaxed_in": "r²SCAN", "before_relaxation": {"source": "a calculated one from the Alexandria database", "space_group": "Pmmm", "cell": {"a": 3.812, "b": 3.922, "c": 4.018}, "sites": [["Ta", "1a", 0, 0, 0], ["Ru", "1f", 0.5, 0.5, 0], ["Rh", "1d", 0.5, 0, 0.5], ["Pd", "1g", 0, 0.5, 0.5]]}}, "notes_on_the_results": {"notes": ["The formation energy is relative to bcc Ta, hcp Ru, fcc Rh and fcc Pd (ferromagnetic in r²SCAN, unlike the real metal; the moments lower that metal by about 10 meV per Pd atom).", "No lower state came from starting with parallel or opposed spins."]}, "run_times": {"relaxation_and_ground_state": ["The learned potential PET-MAD, first guess at the structure, which DFT may not use (4 atoms): 10 s on 4 vCPUs (AMD EPYC).", "r²SCAN single point, 13 runs: from 6 s (4 atoms, 686 k-points, light settings) to 16 s (8 atoms, 320 k-points, spin-polarised, light settings) on 4 vCPUs (AMD EPYC), summing to 2.0 min.", "r²SCAN relaxation (4 atoms, 640 k-points, 5 steps): 13 s on 4 vCPUs (AMD EPYC).", "r²SCAN relaxation (4 atoms, 3,456 k-points, 4 steps): 14 s on 16 vCPUs (AMD EPYC).", "r²SCAN single point with band energies (4 atoms, 700 k-points, bands at 576 k-points): 13 s on 4 vCPUs (AMD EPYC).", "r²SCAN single point with density of states (4 atoms, 2,662 k-points): 28 s on 4 vCPUs (AMD EPYC).", "r²SCAN+SOC single point with density of states (4 atoms, 2,662 k-points): 19 s on 16 vCPUs (AMD EPYC).", "Together these used 21 vCPU-minutes."]}}